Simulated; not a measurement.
{"formula": "Mg2CdSb2", "space_group": "P3m1", "property": "orbital make-up of the electronic states", "method": {"name": "r²SCAN+rVV10, with Löwdin's projections of the states", "program": "our DFT code", "known_error": "In our tests on 61 crystals, our DFT code and VASP agreed within 0.05 eV on a centre and 1 point on a share nine times in ten, but another choice of orbitals often changes a share by 10 to 60% of itself, and typically moves a centre by 0.1 eV, or by 0.3 for an early metal's d and 0.7 for a metal's p."}, "notes": ["Our DFT code projects the states on free atoms' orbitals, made orthogonal by Löwdin's method, and our own script averages over energy, so counts and shares are approximate.", "A shell's centre is the mean energy of the middle 80% of its filled states, over all its element's atoms, and its marks are the means around their 10% and 90% points. Its count includes its share of the bonds, so a formally empty shell has one too.", "In our tests against measurement (in arXiv:1505.05245 and arXiv:2007.11150), r²SCAN put the d states of Zn and Cd 1.6 to 3.2 eV too high.", "Energies are from the valence-band top, and states are counted down to −17 eV. A shell may have gaps between its marks, so its centre is a mean and needn't be a level. Weight in a distant band can pull a mark far out, and the centre too.", "The shares of the highest filled and the lowest empty state are means over any states that are degenerate with them. Those within 0.3 eV can differ, since a flatter band nearby can outweigh that state.", "These states are calculated without spin–orbit coupling, which would split Sb 5p, and could mix or swap the make-up of the band edges.", "The remaining notes are on the crystal's structure and ground state.", "With spin–orbit coupling a gap in r²SCAN+rVV10 is usually too narrow, so it needn't be nearer the real one than the gap without."], "caution": "Some of these results are doubtful; see the notes after them.", "structure": {"cell": {"a": 4.539, "c": 7.304}, "sites": [["Mg", "1a", 0, 0, 0], ["Mg", "1b", "1/3", "2/3", 0.3679], ["Cd", "1c", "2/3", "1/3", 0.7516], ["Sb", "1a", 0, 0, 0.5951], ["Sb", "1c", "2/3", "1/3", 0.1526]], "relaxed_in": "r²SCAN+rVV10", "starting_structure": "a calculated one, made by putting other elements into a structure from the Materials Project or the Crystallography Open Database and relaxing it with the learned potential PET-OMat"}, "values": {"filled_shells": {"Cd 4d": {"electrons_per_atom": 10.0, "centre_eV": -9.27, "lower_mark_eV": -9.9, "upper_mark_eV": -8.7}, "Sb 5s": {"electrons_per_atom": 1.8, "centre_eV": -9.47, "lower_mark_eV": -10.5, "upper_mark_eV": -5.7}, "Sb 5p": {"electrons_per_atom": 4.8, "centre_eV": -2.59, "lower_mark_eV": -4.8, "upper_mark_eV": -0.9}}, "shares_within_0.3_eV_of_the_valence_band_top_percent": {"Sb 5p": 93, "Cd 4d": 2, "Sb 5s": 1, "the rest": 5}, "shares_within_0.3_eV_of_the_conduction_band_bottom_percent": {"Sb 5p": 12, "Sb 5s": 7, "the rest": 81}, "shares_of_the_highest_filled_state_percent": {"Sb 5p": 91, "Sb 5s": 3, "Cd 4d": 1, "the rest": 5}, "shares_of_the_lowest_empty_state_percent": {"Sb 5s": 8, "Sb 5p": 6, "the rest": 86}}, "ground_state": {"method": "r²SCAN+rVV10", "program": "our DFT code", "energy_above_hull_meV_per_atom": 10, "magnetic_order": "none"}, "notes_on_the_results": {"notes": ["The rest of the states lies in shells that aren't named, such as most elements' outer s, or in no orbital, as between the atoms. At the conduction-band bottom it is so large that the named shells are a poor description. Most metals' empty p shells aren't projected on, so their neighbours' counts and shares take in part of that weight.", "The remaining notes are on the crystal's structure and ground state.", "In r²SCAN+rVV10, a gap as narrow as this crystal's is often half the real one, or less."]}, "run_times": {"this_property": ["Our DFT code, r²SCAN+rVV10 single point with density of states (5 atoms, 256 k-points, 1,568-point k-mesh for the density of states): 19 s on 16 vCPUs (Intel Xeon)."]}}